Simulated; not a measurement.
{"title": "The residual resistivity of amorphous W48Si12N40", "composition, at.%": {"W": 47.9, "Si": 12.1, "N": 40.0}, "series": ["The residual resistivity of amorphous W–Si–N with W:Si about 4:1", "The residual resistivity of amorphous W–Si–N with about 40 at.% N"], "method": "The Kubo–Greenwood formula, summed by our own script on the levels and velocities of plane-wave PAW DFT in VASP 6.6.1, in r²SCAN, PBEsol and LDA, all on structures that PBEsol relaxed at 520 eV on 2×2×2 k-points. Each method has one self-consistent run on each cell, on 8 other inequivalent k-points, at 400 eV, with a Gaussian smearing of 0.1 eV and the PBE PAW datasets N, Si and W. The runs have no spin, and no moments were tried. A periodic cell conducts perfectly by itself, so each one's conductivity, as a mean over directions, was summed with an added scattering rate η of 0.1 to 0.5 eV (a Lorentzian's half width), and fitted to 1/(ρ + aη) + cη. The result is the cells' mean ρ, and the extrapolation is our own. The atoms are at rest, so it leaves out phonons, as well as grain boundaries, surfaces, spin–orbit coupling and localisation beyond the cell.", "structures found by": "Three glasses of 140 atoms in a cube were quenched on the learned potential PET-MAD-XS, which has no spin, with every mass set to 40 u. Each random packing was held at 4200 K for 4 ps, cooled to 1260 K at a fixed volume, in 20 ps, and then further at zero pressure. The learned potential PET-MAD relaxed its atoms, and PBEsol then relaxed those and its volume. That is a far faster quench than any real one, and a deposited film may be less dense, differently ordered, partly crystalline or of several phases.", "our tests": "We haven't tested the size of the glass's cell, or the speed of its quench.", "lab check": "This method missed its lab check on glasses. r²SCAN (or PBEsol, for one with moments) was off by a factor of 1.5 on average, where our limit for passing is 1.35, against the measured resistivities of 14 amorphous alloys of transition metals with Si, Al or N. It was too low for 12 of them, and sevenfold too low for the richest in Si. It also put two of Ti with Si in the wrong order, among three pairs that differ only in composition. All were of two elements, only one had N, and none had Cu, Ru, Rh, Ir, B, C, O or two transition metals.", "doubts": ["Some of these results are doubtful; see the notes after them."], "results": {"r²SCAN": {"the residual resistivity, in µΩ·cm": 262, "the same from each cell alone, µΩ·cm": [276, 242, 267], "the same from η of 0.2 to 0.6 eV, µΩ·cm": 261, "states at the Fermi level, per eV and atom": 0.37}, "PBEsol": {"the residual resistivity, in µΩ·cm": 245, "the same from each cell alone, µΩ·cm": [259, 227, 249], "the same from η of 0.2 to 0.6 eV, µΩ·cm": 244, "states at the Fermi level, per eV and atom": 0.4}, "LDA": {"the residual resistivity, in µΩ·cm": 243, "the same from each cell alone, µΩ·cm": [257, 226, 247], "the same from η of 0.2 to 0.6 eV, µΩ·cm": 243, "states at the Fermi level, per eV and atom": 0.4}}, "the methods' range, as % of their mean": 8, "each element's rough share of the states at the Fermi level within the atoms' spheres, in r²SCAN, %": {"W": 88, "Si": 2, "N": 10}, "the relaxed cells, in PBEsol": {"density, g/cm³": 12.9, "shortest and typical distance from an atom of the first element to the nearest of the second, Å": {"Si–Si": [2.36, 2.85], "Si–N": [1.67, 1.8], "Si–W": [2.36, 2.52], "N–N": [2.42, 2.64], "N–W": [1.87, 2.0], "W–W": [2.46, 2.68]}}, "the first cell": {"vectors, Å": [[12.041, 0.0, 0.0], [0.0, 12.041, 0.0], [0.0, 0.0, 12.041]], "atoms, Å": [["N", 8.07, 5.57, 2.06], ["N", 5.59, 4.96, 3.59], ["N", 9.35, 7.92, 1.71], ["N", 10.27, 6.26, 7.15], ["N", 2.52, 5.05, 1.09], ["N", 9.88, 10.39, 10.49], ["N", 0.02, 11.73, 11.15], ["N", 6.24, 3.87, 0.08], ["N", 1.41, 8.16, 5.63], ["N", 0.29, 0.16, 3.17], ["N", 11.73, 4.01, 8.13], ["N", 0.77, 6.72, 8.23], ["N", 1.33, 2.21, 10.23], ["N", 4.15, 6.12, 10.07], ["N", 9.63, 3.51, 11.13], ["N", 8.38, 9.42, 7.07], ["N", 11.47, 8.08, 11.61], ["N", 7.88, 2.72, 2.07], ["N", 1.35, 10.67, 9.42], ["N", 8.94, 4.41, 5.46], ["N", 6.23, 4.25, 9.37], ["N", 0.34, 5.88, 2.68], ["N", 2.67, 9.86, 0.96], ["N", 11.65, 5.1, 5.2], ["N", 0.16, 0.54, 7.3], ["N", 2.1, 9.84, 3.57], ["N", 1.48, 3.55, 6.34], ["N", 10.19, 1.25, 0.35], ["N", 10.63, 1.46, 9.33], ["N", 9.76, 6.45, 3.86], ["N", 5.99, 10.39, 11.7], ["N", 10.47, 5.37, 0.74], ["N", 10.43, 3.93, 2.91], ["N", 7.96, 8.59, 11.66], ["N", 4.43, 7.45, 3.79], ["N", 3.08, 5.16, 4.39], ["N", 6.88, 6.87, 5.18], ["N", 4.97, 0.83, 10.85], ["N", 8.91, 4.14, 8.51], ["N", 5.29, 11.99, 1.47], ["N", 2.12, 0.07, 5.27], ["N", 7.71, 1.66, 10.89], ["N", 8.02, 5.92, 11.15], ["N", 11.37, 8.9, 8.69], ["N", 3.39, 1.96, 3.73], ["N", 3.69, 11.92, 8.73], ["N", 2.05, 4.74, 9.51], ["N", 7.55, 8.88, 3.41], ["N", 10.63, 5.91, 9.98], ["N", 0.85, 3.12, 3.72], ["N", 10.63, 8.27, 5.38], ["N", 8.36, 11.4, 0.43], ["N", 4.44, 5.53, 7.65], ["N", 1.99, 0.4, 0.97], ["N", 5.91, 0.2, 4.05], ["N", 0.31, 3.1, 0.53], ["Si", 4.08, 2.68, 2.26], ["Si", 5.74, 10.25, 1.52], ["Si", 9.77, 5.56, 2.38], ["Si", 10.08, 5.74, 5.41], ["Si", 9.63, 5.24, 11.23], ["Si", 2.31, 8.39, 10.15], ["Si", 10.41, 5.03, 8.52], ["Si", 4.03, 2.24, 6.99], ["Si", 7.5, 5.26, 8.58], ["Si", 4.13, 8.33, 6.98], ["Si", 5.19, 10.16, 5.64], ["Si", 5.23, 7.34, 0.88], ["Si", 12.02, 4.56, 3.64], ["Si", 7.69, 11.92, 8.83], ["Si", 7.7, 11.72, 6.43], ["Si", 0.87, 7.52, 2.73], ["Si", 6.65, 1.95, 8.08], ["W", 6.69, 0.39, 11.95], ["W", 4.92, 7.97, 9.54], ["W", 10.48, 11.14, 3.1], ["W", 3.18, 4.65, 6.29], ["W", 0.0, 1.03, 1.3], ["W", 8.91, 0.9, 1.92], ["W", 2.29, 0.44, 7.35], ["W", 5.89, 5.63, 11.06], ["W", 7.62, 7.07, 0.79], ["W", 5.28, 12.03, 7.41], ["W", 0.25, 10.48, 7.63], ["W", 7.33, 8.8, 5.46], ["W", 3.84, 1.0, 0.55], ["W", 9.35, 0.81, 4.96], ["W", 5.78, 4.05, 7.12], ["W", 0.59, 5.58, 0.67], ["W", 1.75, 3.86, 11.26], ["W", 11.06, 8.98, 1.43], ["W", 7.83, 10.22, 10.68], ["W", 6.29, 6.85, 3.19], ["W", 11.29, 1.94, 3.52], ["W", 6.27, 1.44, 2.52], ["W", 8.27, 9.73, 1.63], ["W", 2.42, 10.1, 5.72], ["W", 10.39, 11.28, 0.25], ["W", 4.06, 4.15, 9.26], ["W", 8.67, 2.97, 3.92], ["W", 10.13, 0.44, 7.59], ["W", 6.59, 4.3, 1.96], ["W", 1.16, 10.74, 2.01], ["W", 1.58, 3.18, 8.33], ["W", 4.14, 0.38, 5.04], ["W", 7.53, 11.05, 3.9], ["W", 6.55, 1.74, 5.41], ["W", 9.89, 10.21, 5.76], ["W", 0.03, 12.0, 5.29], ["W", 8.96, 2.27, 9.51], ["W", 11.85, 8.01, 6.92], ["W", 9.55, 8.41, 3.71], ["W", 10.49, 3.14, 0.83], ["W", 1.35, 8.37, 0.42], ["W", 3.25, 1.5, 9.89], ["W", 0.15, 9.34, 4.48], ["W", 3.84, 5.68, 2.62], ["W", 7.45, 7.58, 9.9], ["W", 0.45, 0.64, 9.41], ["W", 6.39, 9.57, 8.0], ["W", 5.11, 10.98, 10.0], ["W", 0.52, 5.26, 6.9], ["W", 4.12, 3.97, 0.23], ["W", 2.75, 6.42, 8.53], ["W", 8.68, 7.54, 7.67], ["W", 5.88, 2.61, 10.65], ["W", 4.16, 9.31, 11.77], ["W", 3.1, 10.02, 8.47], ["W", 4.69, 3.38, 4.54], ["W", 6.17, 6.76, 7.08], ["W", 6.99, 4.88, 5.1], ["W", 3.19, 6.5, 11.84], ["W", 2.03, 11.1, 11.41], ["W", 0.39, 6.76, 10.43], ["W", 1.92, 2.12, 5.04], ["W", 3.01, 7.09, 5.17], ["W", 8.55, 2.85, 6.73], ["W", 9.66, 9.99, 8.57], ["W", 11.85, 9.73, 10.5], ["W", 3.23, 8.46, 2.47]]}, "notes_on_the_results": {"doubts": ["Its Si atoms have on average 1.5 N within 2.2 Å. So fast a quench keeps much of the melt's chemical order, and a real film may have more such bonds, and another resistivity."]}, "run_times": ["melting and quenching, on the learned potential PET-MAD-XS, 3 runs (140 atoms): 761 to 794 s each on 4 vCPUs (Intel Xeon).", "relaxations with the learned potential PET-MAD, and not DFT, 3 runs (140 atoms): 29 to 39 s each on 4 vCPUs (Intel Xeon).", "PBEsol relaxation, in VASP, 8 runs (140 atoms): 429 to 2,582 s each on 32 vCPUs (AMD EPYC).", "r²SCAN single point with optical matrix elements, in VASP, 3 runs (140 atoms): 585 to 1,160 s each on 32 vCPUs (AMD EPYC).", "PBEsol single point with optical matrix elements, in VASP, 3 runs (140 atoms): 550 to 1,033 s each on 32 vCPUs (AMD EPYC).", "LDA single point with optical matrix elements, in VASP, 3 runs (140 atoms): 542 to 664 s each on 32 vCPUs (AMD EPYC, Intel Xeon)."]}